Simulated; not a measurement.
{"formula": "BaNb2O6", "space_group": "Pbam", "property": "core-level binding energy in X-ray photoemission", "of": {"line": "Nb 3d5/2"}, "method": {"name": "HSE06 without the valence electrons' spin–orbit coupling, with a core electron taken out of one atom in a supercell of 72 atoms, and the valence electrons relaxed (ΔSCF)", "program": "dft", "known_error": "In our tests without moments, this calculation in HSE06 put 15 measured lines of elements past Ti too low by 0.4 to 2.8 eV, so only differences between one element's crystals should be set against measurements."}, "notes": ["The hole leaves the supercell charged. The DFT code adds 0.42 eV for its periodic images, with the electrons' permittivity of 4.3 to 5.6 that it gives in r²SCAN.", "Counted from the valence band's top, an energy tells as much of that top as of the atom's charge, and a spectrum that is counted from the Fermi level would lie higher.", "The energies are the calculation's own, with no measured line to set their scale. In the supercell, the DFT code's search for a lower state of the electrons was off. Satellites, vibrations and surfaces are left out.", "The remaining notes are on the crystal's structure and ground state.", "A measured crystal that otherwise matches it is reported with a distortion to a lower symmetry, which the calculated one lacks.", "In a wide-gap oxide of Ti, V, Nb, Ta, Mo or W, the gap in r²SCAN is typically 0 to 15% below the measured edge of absorption, by our tests."], "values": {"binding_energy_from_the_valence_band_top_eV": 203.21, "counted_from": "the valence band's top"}, "structure": {"cell": {"a": 6.13, "b": 10.47, "c": 3.897}, "sites": [["Ba", "2a", 0, 0, 0], ["Nb", "4h", 0.0447, 0.3483, 0.5], ["O", "4g", 0.0925, 0.3483, 0], ["O", "4h", 0.1136, 0.8048, 0.5], ["O", "4h", 0.1955, 0.5397, 0.5]], "relaxed_in": "r²SCAN", "starting_structure": "a measured one from the Crystallography Open Database"}, "ground_state": {"method": "r²SCAN", "program": "dft", "energy_above_hull_meV_per_atom": 0, "magnetic_order": "none"}, "notes_on_the_results": {"notes": ["The same calculation in plain r²SCAN gives 204.97 eV. Part of that difference is the core's own, and alike in all of the element's crystals.", "The remaining notes are on the crystal's structure and ground state.", "The crystal's relaxation began in space group P2_1/c with 18 atoms in the primitive cell, and ended within 0.03 Å of the higher symmetry of space group Pbam."]}, "run_times": {"this_property": ["HSE06 single point (18 atoms, 16 k-points): 9 s on 16 vCPUs (AMD EPYC).", "r²SCAN DFPT permittivity and Born charges with their ground state (18 atoms, 36 k-points, 36-point k-mesh for the density and further k-points of its own for the field's response): 19 s on 16 vCPUs (AMD EPYC).", "pydefect, image-charge correction: 2 s on 4 vCPUs (Intel Xeon).", "HSE06 ΔSCF core-level binding energy from a ground state and a spin-polarised core-hole run (72 atoms, 4 k-points): 16 min on 32 vCPUs (AMD EPYC).", "r²SCAN single point (18 atoms, 16 k-points): 8 s on 4 vCPUs (AMD EPYC).", "r²SCAN ΔSCF core-level binding energy from a ground state and a spin-polarised core-hole run (72 atoms, 4 k-points): 59 s on 16 vCPUs (AMD EPYC).", "Together these used 8.8 vCPU-hours."]}}